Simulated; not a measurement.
{"formula": "Ag2CdSiSe4", "space_group": "I-42m", "property": "point defect", "of": {"defect": "In on Cd's site"}, "method": {"name": "HSE06 supercell at one k-point, with the atoms held where r²SCAN+rVV10 left them after a search in PBEsol, and corrected for its size", "program": "VASP 6.6.1, with our DFT code for the band gap and the permittivities, and pydefect 0.10.1 for the correction", "known_error": "Twenty donors' levels were 0.13 eV from measured ones on average, but the eight deeper than 0.1 eV were 0.3 off and the worst 1.2."}, "notes": ["Charges from +1 to −1 were calculated, in a supercell of 48 atoms whose images lie 11.0 Å apart. There, at one mean-value k-point, away from Γ, VASP relaxed eleven defect structures with PBEsol, and then, with r²SCAN+rVV10, the best at each charge that the defect held. A relaxation stops, often at its first step in the second functional, once it is predicted to gain under 4 meV more in the first or 8 meV in the second, and that gain is counted. One that runs out of steps may have up to 50 meV left. The size correction (after Kumagai and Oba) uses a static permittivity of 9.1 to 10.7 by axis.", "Only the nearest neighbours are listed, so longer bonds may be left out.", "A shallow level's depth isn't the hybrid's own, since the model takes its mass and permittivity from the study in r²SCAN.", "The remaining notes are on the crystal's structure and ground state.", "Another structure of this formula, one from our own calculations in space group I-4, lies 12 meV per atom below the crystal.", "r²SCAN+rVV10 puts Cu's and Ag's filled d levels too high, so such a compound's gap is typically 0.6 to 1.1 eV too narrow, and can close."], "values": {"host_band_gap_eV": 1.4, "stable_charges": [1, 0], "transition_levels": [{"charges": "+1/0", "above_valence_band_eV": 1.38, "below_conduction_band_eV": 0.02, "kind": "shallow donor"}]}, "structure": {"cell": {"a": 5.805, "c": 12.01}, "sites": [["Ag", "4d", 0, 0.5, 0.25], ["Cd", "2a", 0, 0, 0], ["Si", "2b", 0, 0, 0.5], ["Se", "8i", 0.2217, 0.2217, 0.3846]], "relaxed_in": "r²SCAN+rVV10", "starting_structure": "a calculated one, made by putting other elements into a structure from the Materials Project or the Crystallography Open Database and relaxing it with the learned potential PET-OMat"}, "ground_state": {"method": "r²SCAN+rVV10", "program": "our DFT code", "energy_above_hull_meV_per_atom": 30, "magnetic_order": "none"}, "notes_on_the_results": {"notes": ["VASP then ran HSE06 on four of the defect's structures and on the perfect cell, with the atoms held. Those are the states that were stable in r²SCAN or might become so, and the hybrid hasn't tested any other charge. The valence-band top is the perfect cell's highest level, moved by r²SCAN's step from its k-point to the true top, and the gap of 1.4 eV is HSE06's by our DFT code.", "As the Fermi level rises through the gap, the defect's charge goes from +1 to 0. (+1/0) is shallow: no deeper state of its electron was found, and a hydrogen-like model with a calculated band mass of 0.14 free-electron masses binds it by roughly 0.018 eV. No negative state was found to be stable in the gap (though the crossing (+1/−1) lies only 0.04 eV inside the conduction band).", "Counting from the valence-band top, the study from r²SCAN+rVV10's energies, in the same gap, has (+1/−1) at 1.30 eV.", "At a charge of +1, it has 4 Se at 2.63 Å, where Cd had 4 Se at 2.67 Å."]}, "run_times": {"this_property": ["Our DFT code, r²SCAN single point, 2 runs (8 atoms): 8 s (200 k-points) and 9 s (75 k-points) on 4 vCPUs.", "Our DFT code, r²SCAN single point with band energies, 3 runs (8 atoms): from 7 s (5×5×5 k-mesh, bands at 4 k-points) to 16 s (147 k-points, bands at 71 k-points) on 4 vCPUs, summing to 34 s.", "Our DFT code, HSE06 single point with band energies (8 atoms, 75 k-points, bands at 2 k-points): 79 s on 16 vCPUs (Intel Xeon).", "Our DFT code, r²SCAN DFPT Γ-point phonons, permittivity and Born charges with their ground state (8 atoms, 147 k-points, 8×8×8 k-mesh for the density and further k-points of its own for the field's response): 8.8 min on 4 vCPUs (Intel Xeon Platinum 8259CL).", "pydefect, finite-size charge corrections, 15 runs: 1 to 3 s each on 4 vCPUs, summing to 32 s.", "Its runs, timed or not, include those on the perfect crystal, and the semilocal search for the defect's structures."]}}